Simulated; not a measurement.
{"formula": "NiPo", "space_group": "P6_3/mmc", "property": "electron–phonon coupling and superconductivity", "method": {"name": "Harmonic phonons and their coupling to the electrons by linear response in PBEsol, with spin–orbit coupling, and then the isotropic Eliashberg equations, with an assumed μ* of 0.13, the conventional value (arXiv:cond-mat/9604124), which we take at the phonons' root mean square energy", "program": "dft", "known_error": "In our tests on 11 heavy superconductors it gave 0.4 to 3.4 times the measured transition temperatures, and typically 0.8 times."}, "notes": ["The mesh of phonons stands for a supercell 12 Å wide. The electrons' smearing of 0.4 eV, with which the phonons were calculated, can hide a weak charge-density wave. For the sums over the Fermi surface, the phonons and their coupling were interpolated onto a much denser mesh.", "Spin fluctuations are left out, and if they are strong here they would lower the transition, or remove it.", "In our test, V and two compounds of Ni got three to five times their measured transitions, and other crystals that are rich in V, Cr or Ni may too.", "Our own script gets the gap at 0 K, which is Δ and not 2Δ, from the isotropic transition by Mitrović's fit, the coherence length from that gap, and the penetration depth from λ and the plasma energy, as means over directions for a crystal without defects.", "It's in PBEsol since we don't run r²SCAN's linear response with spin–orbit coupling.", "The remaining notes are on the crystal's structure and ground state.", "Nearly all the compounds of Po from which the hull is built are copies of like elements' compounds, so a missing competing phase is likelier than usual."], "caution": "Some of these results are doubtful; see the notes after them.", "values": {"electron_phonon_coupling_lambda": 0.43, "lambda_by_the_element_that_moves": {"Ni": 0.18, "Po": 0.24}, "three_lowest_branches_share_of_lambda_percent": 32, "most_strongly_coupled_share_of_the_zone_that_gives_half_of_lambda_percent": 46, "superconducting_temperature_K": 0.34, "superconducting_temperature_at_other_mu_star_K": {"0.10": 0.73, "0.16": 0.13}, "superconducting_temperature_anisotropic_K": 0.43, "superconducting_temperature_by_mcmillans_formula_K": 0.39, "superconducting_temperature_by_allen_and_dynes_formula_K": 0.4, "superconducting_gap_meV": 0.052, "london_penetration_depth_nm": 49, "coherence_length_nm": 1400, "sommerfeld_coefficient_with_phonon_enhancement_mJ_per_K2_per_mol_of_formula_units": 4.9, "states_of_both_spins_at_fermi_level_per_eV_per_atom": 0.73, "plasma_energy_eV": 4.8, "root_mean_square_fermi_speed_1e6_m_per_s": 0.48, "coupling_weighted_logarithmic_mean_phonon_energy_meV": 12, "coupling_weighted_root_mean_square_phonon_energy_meV": 13, "lambda_times_mean_square_phonon_energy_meV2": 76, "phonon_energy_below_which_half_of_lambda_lies_meV": 12, "highest_phonon_energy_meV": 24}, "structure": {"cell": {"a": 4.171, "c": 5.358}, "sites": [["Ni", "2a", 0, 0, 0], ["Po", "2c", "1/3", "2/3", 0.25]], "relaxed_in": "r²SCAN", "starting_structure": "a calculated one from the Materials Cloud three-dimensional crystals database, as copied in the data set Massive Atomic Diversity"}, "ground_state": {"method": "r²SCAN", "program": "dft", "energy_above_hull_meV_per_atom": 102, "magnetic_order": "none"}, "notes_on_the_results": {"notes": ["The values aren't for the structure given, but for the one to which it relaxes again in PBEsol without spin–orbit coupling, where its volume is 3.0% smaller.", "The density of states is averaged over much less than 0.1 eV, and a mean over that range differs from it.", "The anisotropic transition temperature is from equations that let the gap vary over the Fermi surface, and follow the density of states away from the Fermi level. At a quarter of that temperature, the middle 90% of the states at the Fermi level have gaps of 0.038 to 0.074 meV, a spread of 58% of their mean. With a transition under 1 K, that spread is unsure, and isn't among the values.", "With an eighth of the points on the mesh for the Fermi surface, λ comes out within 1%, and the transition within 0.1 K. The full mesh's density of states is within 3% of the converged one. The phonons' own mesh wasn't refined. The phonons were calculated directly at none of the wavevectors that would double the primitive cell, so an instability there could be missed.", "The remaining notes are on the crystal's structure and ground state.", "Another structure of this formula, one built by analogy with a form of NiTe, in space group R-3m, lies 10 meV per atom below the crystal."]}, "run_times": {"this_property": ["PBEsol single point (4 atoms, 180 k-points): 3 s on 4 vCPUs (Intel Xeon).", "PBEsol relaxation, 2 runs (4 atoms): 42 s (567 k-points, 10 steps) and 2.5 min (3,328 k-points, 9 steps) on 4 vCPUs (Intel Xeon).", "PBEsol+SOC DFPT electron–phonon coupling with its ground state, Boltzmann resistivity and Eliashberg equations (4 atoms, 9×9×9 k-mesh, 3×3×3 q-mesh, 20×20×20 fine k- and q-mesh): 23 min on 60 vCPUs (Intel Xeon).", "Together these used 23 vCPU-hours."]}}